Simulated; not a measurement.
{"title": "Next cycle's ligand exchange, on α-cristobalite SiO₂(101) with 4.9 single silanols per nm²: first HfCl₄ binds at O–H and loses Cl as HCl; then H₂O replaces the grafted group's Cl with OH, releasing HCl (three times); and in this step HfCl₄ binds at the grafted group's O–H and loses Cl as HCl", "sort": "next cycle's ligand exchange", "process": "Steps of this sort occur in a precursor's half-cycle of atomic layer deposition. These molecules and this surface are one of many combinations that were calculated for comparison, and need not be a working process.", "equation": "Hf–O–H* + HfCl₄ → Hf–O–HfCl₃* + HCl", "notation": "A star marks what is bound to the surface. The atoms before a grafted atom count the surface's hydrogens that its ligands have taken, and it may be bonded to more.", "surface": "α-cristobalite SiO₂(101) with 4.9 single silanols per nm², carrying the product of O–H* + HfCl₄ → O–HfCl₃* + HCl, and then of O–HfCl₃* + H₂O → O–HfCl₂(OH)* + HCl, and then of O–HfCl₂(OH)* + H₂O → O–HfCl(OH)₂* + HCl, and then of O–HfCl(OH)₂* + H₂O → O–Hf(OH)₃* + HCl. Its Hf atom is bonded to one O and one OH of the face's own", "molecules": ["HfCl₄, hafnium tetrachloride", "H₂O, water", "HCl, hydrogen chloride"], "series": [{"series": "on α-cristobalite SiO₂(101) with 4.9 single silanols per nm²: first HfCl₄ binds at O–H and loses Cl as HCl; then H₂O replaces the grafted group's Cl with OH, releasing HCl (three times); and in this step MCl₄ binds at the grafted group's O–H and loses Cl as HCl", "what_changes": "the central atom M", "here": "Hf"}, {"series": "on α-cristobalite SiO₂(101) with 4.9 single silanols per nm²: first HfCl₄ binds at O–H and loses Cl as HCl; then H₂O replaces the grafted group's Cl with OH, releasing HCl (three times); and in this step HfL₄ binds at the grafted group's O–H and loses L as HL", "what_changes": "the ligand L", "here": "Cl"}, {"series": "on α-cristobalite SiO₂(101) with 4.9 single silanols per nm², at a grafted M–OH: HfCl₄ binds at O–H and loses Cl as HCl", "what_changes": "the hydroxide or amide that is grafted beneath", "here": "Hf(OH)₃"}], "method": {"slab": "The slab was cut from the bulk crystal, with two sheets of tetrahedra. Its lowest layers are held at the bulk's places, and their cut bonds are capped with H. Its top was annealed with the learned potential PET-MAD-S 1.6, and r²SCAN+rVV10 then chose among several forms. The cell has r²SCAN+rVV10's own lattice constants. For this record DFT relaxed all but the 40 held atoms of the slab's 118 (HfSi₃₂H₁₈O₆₇), in a periodic cell of 12.86 by 12.86 Å at 99° (1.63 nm²) that is 27.5 Å high.", "dft": "Plane-wave PAW DFT in our DFT code, with a cutoff of 540 eV (around which the plane waves fade out), the Γ point alone, Gaussian smearing of 0.01 eV and a dipole correction. Each gas is one molecule in a box, at the same cutoff. Structures were converged on r²SCAN+rVV10's own forces, to 0.03 eV/Å unless a doubt says otherwise, by our optimiser, in which a learned potential only chooses the next point. Each energy is then a single point with a search for lower electronic states, magnetic ones included. The values in HSE06-D3(BJ), rev-vdW-DF2, RPBE and ωB97M-V are such single points on r²SCAN+rVV10's structures, and not those methods' own minima or saddles. RPBE has no dispersion term, so can put a state that dispersion binds, as it does a large adsorbed molecule, far too high.", "search": "Paths were searched with the potential PET-MAD (PET-MAD-S 1.6, learned from r²SCAN without spin), with D3(BJ) added. From 8 choices of reacting atoms it relaxed 224 poses with the bonds half made, tried to climb from 32 of them to saddles, and drove the bonds from 20 other starts, and found 29 paths, repeats included. The choices were of these sorts: at an OH bonded to one Hf, with that group's own hydrogen; at an OH bonded to one Hf, with the proton of a neighbour, an OH bonded to one Hf. A second learned potential made 170 further searches for saddles and relaxed 200 poses of the adsorbed gas. 10 of the lowest paths were then tried in DFT. The record gives one that runs downhill from the gas if there is one, and otherwise the lowest, preferring those without side reactions. Each saddle has a negative curvature in DFT, and was followed down on both sides. A lower path, or another reaction altogether, may exist. Any barrier between the gas and the path's start wasn't searched for in DFT.", "zero_point_terms": "They are harmonic, from the vibrations of 8 atoms at and around the reacting bonds, with all the others held. Each is for r²SCAN+rVV10's own states, and needn't suit a method whose value is between others.", "warnings": "The optimiser's points go through the program's interface for dynamics, which can warn of a trajectory's energy whenever the search jumps to an unrelated structure. A real change of electronic state at a given structure shows against its single point, and is then listed as a doubt."}, "known_errors": ["This sort of step missed our check against measurements. Against 4 measured apparent activation energies, of silanes with silica's OH and of water with Al–CH₃, with zero-point terms added, r²SCAN+rVV10 was off by 0.27 eV on average (31% of their mean size), and too low in 2. On the same structures the error was 0.26 eV (30%) in HSE06-D3(BJ), 0.28 eV (33%) in rev-vdW-DF2, 0.48 eV (56%) in RPBE. Of 5 differences over 0.3 eV between those cases, r²SCAN+rVV10 had the right sign in 3, and was off by 0.45 eV (55%) on average. One reference was measured in supercritical CO₂, and one is our slope through two measured rates. No barrier of a metal precursor, or on a nitride, was checked. As a rough test of energies, one molecule's ligand exchanges in r²SCAN+rVV10 released this share of a whole cycle's measured heat, which includes the film's condensation: 72% for Al₂O₃.", "In 97 random steps of this kind, searched with one potential, a second search with twice the tries found a path more than 0.1 eV lower, or one with no barrier, in 16, where barriers averaged 0.9 eV. Three slower ones hadn't ended, and neither search can find a mechanism that wasn't among its routes.", "On our structures, mostly of non-metals, VASP's single points repeated 133 of r²SCAN+rVV10's barriers to 0.008 eV on average (1% of their mean size), and 159 reaction energies to 0.012 eV (1%). A finer k-mesh moved such values by under 0.01 eV on average (under 1%), and by 0.17 eV at most.", "Energies are electronic ones, extrapolated to no smearing, with no zero-point, thermal or entropy terms and no spin–orbit coupling. They hold for this slab and coverage, and the slab's size wasn't varied for this case."], "doubts": ["Some of these results are doubtful; see the notes after them."], "reacting_bonds": {"site_and_mechanism": "at an OH bonded to one Hf, with that group's own hydrogen", "bonds_to_form": ["H113–Cl120", "Hf119–O111"], "bonds_to_break": ["O111–H113"], "bonds_free_to_break_or_stay": ["Hf119–Cl120"]}, "outcome": "One saddle was found on the path. The path's largest rise is from the path's start to the products apart.", "values": [{"quantity": "barrier", "definition": "The energy of the saddle less that of the path's start.", "eV": {"r²SCAN+rVV10": 1.27, "HSE06-D3(BJ)": 1.32, "rev-vdW-DF2": 1.15, "RPBE": 1.16, "ωB97M-V": 1.39}, "agreement": "The slab's 4 methods with dispersion span 0.24 eV, or 19% of r²SCAN+rVV10's value.", "zero_point_term_to_add_eV": {"r²SCAN+rVV10": -0.12}}, {"quantity": "saddle's energy from the gas"}, {"quantity": "reverse barrier", "definition": "The energy of the saddle less that of the path's end.", "eV": {"r²SCAN+rVV10": 0.11, "HSE06-D3(BJ)": 0.13, "rev-vdW-DF2": 0.11, "RPBE": 0.08, "ωB97M-V": 0.16}, "agreement": "The slab's 4 methods with dispersion span 0.05 eV, or 45% of r²SCAN+rVV10's value.", "zero_point_term_to_add_eV": {"r²SCAN+rVV10": -0.03}}, {"quantity": "largest rise", "definition": "Each method's own largest rise from one state to a later one, between the reactants and the products, among the states that it calculated. In r²SCAN+rVV10 it's from the path's start to the products apart.", "eV": {"r²SCAN+rVV10": 1.33, "HSE06-D3(BJ)": 1.32, "rev-vdW-DF2": 1.15, "RPBE": 1.16, "ωB97M-V": 1.39}, "agreement": "The slab's 4 methods with dispersion span 0.24 eV, or 18% of r²SCAN+rVV10's value.", "zero_point_term_to_add_eV": {"r²SCAN+rVV10": -0.15}}, {"quantity": "adsorption energy", "definition": "The energy of the path's start less that of the reactants apart. It's negative where the gas binds, before it reacts. Only places near the reacting sites were searched.", "eV": null}, {"quantity": "reaction energy", "definition": "The energy of the products apart less that of the reactants apart. It's negative where the step releases energy. The surface after was relaxed from this path's end, and may not be in its lowest form.", "eV": {"r²SCAN+rVV10": -0.71, "HSE06-D3(BJ)": -0.76, "rev-vdW-DF2": -0.56, "RPBE": 0.0, "ωB97M-V": -0.78}, "agreement": "The slab's 4 methods with dispersion agree on the sign, and span 0.22 eV, or 31% of r²SCAN+rVV10's value.", "zero_point_term_to_add_eV": {"r²SCAN+rVV10": -0.11}}, {"quantity": "reaction energy to the lowest product found", "definition": "The same equation's energy, to the lowest product of a separate search over sites and conformers, which a learned potential proposed and DFT relaxed. No path to that product was calculated. This case's series take this value. Its route or site, before it relaxed: at an OH on Hf, with the proton of a neighbour, an OH bonded to one Hf and one Si, with the protons on and beside the graft free to move. In it O104 is bonded to Si81 and Hf110; O105 is bonded to H115 and Si82; O111 is bonded to H113, Hf119 and Hf110; H113 is bonded to O111; O114 is bonded to H116 and Hf110; H115 is bonded to O105; H116 is bonded to O114; O117 is bonded to H118, Hf119 and Hf110; H118 is bonded to O117; Hf119 is bonded to O111, O117, Cl122, Cl121 and Cl123.", "eV": {"HSE06-D3(BJ)": -1.27, "rev-vdW-DF2": -1.06, "RPBE": -0.53, "ωB97M-V": -1.28}}, {"quantity": "reaction energy before anything leaves", "definition": "The energy of the path's end less that of the reactants apart.", "eV": {"r²SCAN+rVV10": -0.87, "HSE06-D3(BJ)": -0.81, "rev-vdW-DF2": -0.64, "RPBE": 0.35, "ωB97M-V": -0.91}, "agreement": "The slab's 4 methods with dispersion agree on the sign, and span 0.27 eV, or 31% of r²SCAN+rVV10's value. RPBE, without dispersion, has the opposite sign to r²SCAN+rVV10.", "zero_point_term_to_add_eV": {"r²SCAN+rVV10": -0.06}}, {"quantity": "desorption energy of what leaves", "definition": "The energy of the products apart less that of the path's end. It includes the surface's relaxation afterwards, and no barrier to it was searched for.", "eV": {"r²SCAN+rVV10": 0.16, "HSE06-D3(BJ)": 0.05, "rev-vdW-DF2": 0.07, "RPBE": -0.35, "ωB97M-V": 0.13}, "agreement": "The slab's 4 methods with dispersion agree on the sign, and span 0.11 eV, or 69% of r²SCAN+rVV10's value. RPBE, without dispersion, has the opposite sign to r²SCAN+rVV10.", "zero_point_term_to_add_eV": {"r²SCAN+rVV10": -0.06}}], "rate_constants": {"about": "log₁₀ of rates in s⁻¹ over one saddle at one site, by harmonic transition-state theory. Each takes its method's energies, and r²SCAN+rVV10's quantum vibrations of the atoms that the zero-point terms cover, with those under 50 cm⁻¹ raised to that. The spread is that of the methods with dispersion. It isn't the whole error, since tunnelling, other paths, anharmonic motion and the other atoms' entropy are left out. None is given where a barrier is too low for the theory, or from a molecule that the method binds by under 3kT. They haven't been checked against measurements, and aren't rates of growth or etching.", "tables": [{"of": "From the path's start over the saddle. The molecule can desorb instead, so this doesn't rank gases by how readily they react.", "rates": [{"celsius": 100, "log10_per_second": {"r²SCAN+rVV10": -2.6, "HSE06-D3(BJ)": -3.2, "rev-vdW-DF2": -0.9, "RPBE": -1.1, "ωB97M-V": -4.1}, "spread_in_decades": 3.2}, {"celsius": 200, "log10_per_second": {"r²SCAN+rVV10": 0.8, "HSE06-D3(BJ)": 0.2, "rev-vdW-DF2": 2.1, "RPBE": 2.0, "ωB97M-V": -0.4}, "spread_in_decades": 2.5}, {"celsius": 300, "log10_per_second": {"r²SCAN+rVV10": 3.0, "HSE06-D3(BJ)": 2.5, "rev-vdW-DF2": 4.0, "RPBE": 3.9, "ωB97M-V": 2.0}, "spread_in_decades": 2.0}, {"celsius": 400, "log10_per_second": {"r²SCAN+rVV10": 4.5, "HSE06-D3(BJ)": 4.1, "rev-vdW-DF2": 5.4, "RPBE": 5.3, "ωB97M-V": 3.7}, "spread_in_decades": 1.7}]}, {"of": "Backwards from the path's end over the saddle. The molecule can desorb instead, so this doesn't rank gases by how readily they react.", "rates": [{"celsius": 100, "log10_per_second": {"r²SCAN+rVV10": 11.4, "HSE06-D3(BJ)": null, "rev-vdW-DF2": null, "RPBE": null, "ωB97M-V": null}}]}]}, "notes": ["In the search for the lowest product the protons around the graft could move. So its bridging O usually keeps an H, with a neighbouring group having lost one instead, and the graft can gain a further bond to the surface. The equation shows neither."], "states": {"about": "All of these are r²SCAN+rVV10's, unless a key names another method. An atom's number is its place in the cell, and a bonded neighbour is any atom within about 1.3 times the sum of the covalent radii, which at a saddle can be a mere contact. Energies count from the surface before the step, with any arriving gas far away. An imaginary wavenumber is from DFT's curvature along a direction that the optimiser's model gave, so its size is a lower limit. Stiff vibrations are the harmonic ones above 1300 cm⁻¹, of the atoms around the reacting bonds alone. A slab's gap and edges are those of the whole thin slab at its k-points, surface states and underside included, so they aren't the material's own. Where a molecule has no bound empty level, its LUMO is a state of its box. The dipole is the whole cell's, and is positive where its positive end is on top.", "in_order": [{"state": "the surface before the step", "is": "a minimum", "lengths_Å": {"O111–H113": 0.96}, "stiff_vibrations_per_cm": [3837], "bonded_neighbours_Å": {"O111": "H113 0.96, Hf110 2.03", "H113": "O111 0.96"}, "bader_charges_e": {"O111": -1.27, "H113": 0.59}, "gap_eV": {"r²SCAN+rVV10": 6.48, "HSE06-D3(BJ)": 7.47}, "band_edges_from_the_vacuum_eV": {"r²SCAN+rVV10": {"highest_filled": -7.73, "lowest_empty": -1.25}, "HSE06-D3(BJ)": {"highest_filled": -8.62, "lowest_empty": -1.15}}, "dipole_e_Å": 0.34}, {"state": "the arriving gas", "is": "a molecule of HfCl₄", "lengths_Å": {"Hf119–Cl120": 2.3}, "bonded_neighbours_Å": {"Hf119": "Cl121 2.30, Cl120 2.30, Cl122 2.30, Cl123 2.30", "Cl120": "Hf119 2.30"}, "bader_charges_e": {"Hf119": 2.39, "Cl120": -0.6}, "homo_lumo_gap_eV": {"r²SCAN+rVV10": 5.88, "HSE06-D3(BJ)": 6.82}}, {"state": "the path's start", "is": "a minimum", "energy_eV": -2.03, "lengths_Å": {"H113–Cl120": 2.92, "Hf119–O111": 2.16, "O111–H113": 0.97, "Hf119–Cl120": 2.36}, "stiff_vibrations_per_cm": [3733], "bonded_neighbours_Å": {"O111": "H113 0.97, Hf119 2.16, Hf110 2.20", "H113": "O111 0.97", "Hf119": "O111 2.16, O117 2.22, Cl122 2.34, Cl121 2.35, Cl120 2.36, Cl123 2.68", "Cl120": "Hf119 2.36"}, "bader_charges_e": {"O111": -1.3, "H113": 0.6, "Hf119": 2.54, "Cl120": -0.65, "sum over the atoms from the gas": -0.08}, "gap_eV": {"r²SCAN+rVV10": 5.32, "HSE06-D3(BJ)": 6.28}, "dipole_e_Å": -0.37, "other_bonds_since_the_reactants": "Hf110–Cl123 and O117–Hf119 formed"}, {"state": "the saddle", "is": "a saddle", "energy_eV": -0.76, "lengths_Å": {"H113–Cl120": 1.33, "Hf119–O111": 2.02, "O111–H113": 1.76, "Hf119–Cl120": 2.75}, "angles_deg": {"O111–H113–Cl120": 136, "Hf119–Cl120–H113": 67, "H113–O111–Hf119": 85, "Cl120–Hf119–O111": 72}, "imaginary_wavenumber_per_cm": 185, "stiff_vibrations_per_cm": [2332], "bonded_neighbours_Å": {"O111": "Hf119 2.02, Hf110 2.04", "H113": "Cl120 1.33", "Hf119": "O111 2.02, O117 2.24, Cl122 2.34, Cl121 2.37, Cl123 2.43, Cl120 2.75", "Cl120": "H113 1.33, Hf119 2.75"}, "bader_charges_e": {"O111": -1.3, "H113": 0.4, "Hf119": 2.54, "Cl120": -0.39}, "gap_eV": {"r²SCAN+rVV10": 5.21, "HSE06-D3(BJ)": 6.2}, "dipole_e_Å": -0.43, "other_bonds_since_the_reactants": "Hf110–Cl123 and O117–Hf119 formed"}, {"state": "the path's end", "is": "a minimum", "energy_eV": -0.87, "lengths_Å": {"H113–Cl120": 1.3, "Hf119–O111": 1.97, "O111–H113": 2.95, "Hf119–Cl120": 2.78}, "stiff_vibrations_per_cm": [2706], "bonded_neighbours_Å": {"O111": "Hf119 1.97, Hf110 2.02", "H113": "Cl120 1.30", "Hf119": "O111 1.97, O117 2.24, Cl122 2.34, Cl121 2.39, Cl123 2.44, Cl120 2.78", "Cl120": "H113 1.30, Hf119 2.78"}, "bader_charges_e": {"O111": -1.29, "H113": 0.37, "Hf119": 2.54, "Cl120": -0.33}, "gap_eV": {"r²SCAN+rVV10": 5.21, "HSE06-D3(BJ)": 6.2}, "dipole_e_Å": -0.55, "other_bonds_since_the_reactants": "Hf110–Cl123 and O117–Hf119 formed"}, {"state": "the surface after the step", "is": "a minimum", "lengths_Å": {"Hf119–O111": 1.94}, "bonded_neighbours_Å": {"O111": "Hf119 1.94, Hf110 1.96", "Hf119": "O111 1.94, O117 2.19, Cl123 2.32, Cl122 2.39, Cl121 2.41"}, "bader_charges_e": {"O111": -1.25, "Hf119": 2.52}, "gap_eV": {"r²SCAN+rVV10": 5.74, "HSE06-D3(BJ)": 6.72}, "band_edges_from_the_vacuum_eV": {"r²SCAN+rVV10": {"highest_filled": -7.89, "lowest_empty": -2.15}, "HSE06-D3(BJ)": {"highest_filled": -8.51, "lowest_empty": -1.79}}, "dipole_e_Å": -0.09, "other_bonds_since_the_reactants": "O117–Hf119 formed"}, {"state": "the leaving gas", "is": "a molecule of HCl", "lengths_Å": {"H113–Cl120": 1.28}, "stiff_vibrations_per_cm": [2972], "bonded_neighbours_Å": {"H113": "Cl120 1.28", "Cl120": "H113 1.28"}, "bader_charges_e": {"H113": 0.29, "Cl120": -0.29}, "homo_lumo_gap_eV": {"r²SCAN+rVV10": 7.77, "HSE06-D3(BJ)": 8.29}}]}, "structures": {"about": "Positions in Å of the reacting groups and the atoms that hold them, with the vacuum along +z. The slab is periodic in its plane, so two bonded atoms may be printed a cell apart. The minima and saddles are r²SCAN+rVV10's.", "the path's start": "Hf110 2.79 11.30 15.29; O111 2.99 9.12 15.11; H113 2.31 8.72 14.55; O117 1.63 10.49 16.77; Hf119 2.75 8.63 17.21; Cl120 0.95 7.21 16.65; Cl121 2.32 9.12 19.46; Cl122 4.50 7.08 17.29; Cl123 4.59 10.56 17.00", "the saddle": "Hf110 2.81 11.33 15.21; O111 3.47 9.41 15.37; H113 2.31 8.09 15.38; O117 1.85 10.58 16.86; Hf119 3.50 9.16 17.37; Cl120 1.80 7.28 16.31; Cl121 2.40 8.99 19.46; Cl122 5.26 7.63 17.56; Cl123 4.77 11.23 17.42", "the path's end": "Hf110 2.75 11.27 15.20; O111 3.41 9.37 15.23; H113 1.49 7.15 14.90; O117 1.69 10.43 16.72; Hf119 3.28 8.90 17.14; Cl120 1.43 7.06 16.19; Cl121 2.04 8.56 19.15; Cl122 4.96 7.28 17.29; Cl123 4.57 10.95 17.52"}, "notes_on_the_results": {"doubts": ["This path's product lies 0.5 eV above the lowest that was found in r²SCAN+rVV10, so the rise to it is this path's alone, and the step's may be far lower."]}, "run_times": ["search for the lowest product with the learned potential PET-MAD and D3(BJ), 5 runs (117 to 123 atoms): 284 to 749 s each on 16 vCPUs (AMD EPYC, Intel Xeon).", "first guesses at the step's saddles with the learned potential PET-MAD and D3(BJ), 5 runs (117 to 123 atoms): 249 to 491 s each on 16 vCPUs (AMD EPYC, Intel Xeon).", "relaxations with a learned potential, and not DFT, 6 runs (115 to 123 atoms): 28 to 66 s each on one shared H100.", "checks of the proposed structures with the learned potential PET-MAD and D3(BJ), 6 runs (117 to 123 atoms): 30 to 1,156 s each on 8 vCPUs (AMD EPYC, Intel Xeon).", "r²SCAN+rVV10 relaxation in our DFT code, with the learned potential PET-MAD choosing the steps, 32 runs (112 to 123 atoms): 25 to 322 s each on 16 vCPUs (AMD EPYC, Intel Xeon).", "r²SCAN+rVV10 single point in our DFT code, with a search for lower electronic states, 35 runs (112 to 123 atoms): 40 to 290 s each on 16 vCPUs (AMD EPYC, Intel Xeon).", "r²SCAN+rVV10 relaxation of a molecule in our DFT code, with the learned potential PET-MAD choosing the steps, 3 runs (2 to 5 atoms): 12 to 27 s each on 8 vCPUs (AMD EPYC).", "r²SCAN+rVV10 single point of a molecule in our DFT code, with a search for lower electronic states, 3 runs (2 to 5 atoms): 15 to 31 s each on 8 vCPUs (AMD EPYC).", "search for the step's paths with the learned potential PET-MAD and D3(BJ) (123 atoms): 7,111 s on 16 vCPUs (AMD EPYC).", "searches for saddles and their ends with a learned potential, and not DFT, 3 runs (123 atoms): 15 to 144 s each on one shared H100.", "turning groups about their bonds, with no energies: 3 s on 4 vCPUs (AMD EPYC).", "r²SCAN+rVV10 search for saddles and their ends in our DFT code, with the learned potential PET-MAD choosing the steps (123 atoms): 3,101 s on 16 vCPUs (AMD EPYC).", "relaxations with the learned potential PET-MAD and D3(BJ), 2 runs (121 atoms): 122 to 224 s each on 16 vCPUs (AMD EPYC).", "rev-vdW-DF2 single point in our DFT code, with a search for lower electronic states, 3 runs (118 to 123 atoms): 40 to 64 s each on 16 vCPUs (AMD EPYC).", "RPBE single point in our DFT code, with a search for lower electronic states, 3 runs (118 to 123 atoms): 33 to 104 s each on 16 vCPUs (AMD EPYC, Intel Xeon).", "HSE06-D3(BJ) single point in our DFT code, with a search for lower electronic states (121 atoms): 17 s on one H100.", "ωB97M-V single point in our DFT code, with a search for lower electronic states (121 atoms): 39 s on one H100.", "rev-vdW-DF2 single point of a molecule in our DFT code, with a search for lower electronic states, 2 runs (2 to 5 atoms): 18 to 22 s each on 8 vCPUs (AMD EPYC, Intel Xeon).", "RPBE single point of a molecule in our DFT code, with a search for lower electronic states, 2 runs (2 to 5 atoms): 8 to 9 s each on 8 vCPUs (AMD EPYC, Intel Xeon).", "HSE06-D3(BJ) single point of a molecule in our DFT code, with a search for lower electronic states, 2 runs (2 to 5 atoms): 16 to 24 s each on 8 vCPUs (AMD EPYC, Intel Xeon).", "ωB97M-V single point of a molecule in our DFT code, with a search for lower electronic states, 2 runs (2 to 5 atoms): 49 to 59 s each on 8 vCPUs (AMD EPYC, Intel Xeon).", "HSE06-D3(BJ) single point in our DFT code, with a search for lower electronic states, 2 runs (118 to 123 atoms): 17 to 18 s each on one H200.", "ωB97M-V single point in our DFT code, with a search for lower electronic states, 2 runs (118 to 123 atoms): 29 to 44 s each on one H200.", "rev-vdW-DF2 single points on 4 structures in our DFT code, with a search for lower electronic states (123 atoms): 254 s on 16 vCPUs (AMD EPYC).", "RPBE single points on 4 structures in our DFT code, with a search for lower electronic states (123 atoms): 181 s on 16 vCPUs (AMD EPYC).", "HSE06-D3(BJ) single points on 4 structures in our DFT code, with a search for lower electronic states (123 atoms): 56 s on one H200.", "ωB97M-V single points on 4 structures in our DFT code, with a search for lower electronic states (123 atoms): 175 s on one H200.", "r²SCAN+rVV10 force constants by finite differences in our DFT code, 6 runs (118 to 123 atoms): 254 to 639 s each on 16 vCPUs (AMD EPYC).", "r²SCAN+rVV10 force constants by finite differences in our DFT code, 2 runs (2 to 5 atoms): 38 to 82 s each on 8 vCPUs (AMD EPYC, Intel Xeon)."]}